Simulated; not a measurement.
{"material": "monolayer ZrSe₂ on Y(0001)", "family": "contacts to monolayer semiconductors", "design": {"channel": "ZrSe2", "contact": "Y", "face": null}, "system": "monolayer ZrSe₂ on Y(0001)", "channel": "ZrSe₂", "contact": "Y", "contact_structure": "hcp", "contact_face": "(0001)", "method": "One unstrained sheet on a slab of the contact, relaxed in r²SCAN+rVV10 by our DFT code, with 0.1 eV of Gaussian smearing, from a structure that the learned potential PET-MAD had chosen and relaxed. The free sheet's HSE06 band edges, with spin–orbit shifts from r²SCAN in VASP, are placed by the electrostatic potential at the sheet's innermost atoms. The values are the cells' weighted mean.", "check_against_measurements": {"summary": "Against published spectra of 18 monolayers on clean conductors (such as those of Bruix et al.), hole barriers were 0.20 eV off (root mean square, and 0.64 at worst), and the change from one channel to another 0.13 eV off, while three monolayer transistors' electron barriers (Xing et al. and Liu et al.) were 0.16 to 0.63 eV under the calculated ones. The change from one contact to another is much less sure: in those spectra it was 0.23 eV off, no better than predicting no change (0.20), and in devices, mostly of thicker flakes that were calculated as one sheet, it was 0.34 eV off against 0.42, a gain that rests on one laboratory's series, with only 5 of 14 large calculated changes measured at half their size or more. One more measured contact gave no result, as its relaxation didn't settle. A later comparison, with one spectrum each of MoSSe, WSSe, PtTe₂, phosphorene, arsenene and PbI₂ (such as that of Sakano et al.), was worse: their hole barriers were 0.38 eV off (0.73 for phosphorene), and a change of channel 0.41 eV, against 0.73 for predicting none. Beyond those, only the dichalcogenides of Mo and W, PtSe₂, InSe and GaSe were compared. The other properties, the metallic compounds and most of the other contacts weren't.", "properties": {"electron barrier": {"bar": "missed, with an error of 0.23 eV in a change of contact in spectra, against 0.20 for predicting no change, though it met the bar in devices and, over all the spectra, for a change of channel", "least_change_taken_as_resolved": "0.45 eV"}, "hole barrier": {"bar": "missed, with an error of 0.23 eV in a change of contact in spectra, against 0.20 for predicting no change, though it met the bar in devices and, over all the spectra, for a change of channel", "least_change_taken_as_resolved": "0.45 eV"}}, "failed": {"a barrier's change between two contacts, against spectra": "an error in a change of 0.23 eV, against a bar of 0.40 and 0.20 for predicting no change, though it beat that against devices"}}, "limits": "This is an ideal, clean and static contact to an undoped sheet, unlike a metal that is evaporated straight onto one. The free sheet's edges are moved rigidly, which leaves out the contact's screening of the gap and the mixing of their states. Barriers read from transistors can be far lower. Only pure Fe, Co and Ni have spin, and no charge density wave is looked for, though a contact's free top layer can relax into one. The sheet can shift one thin slab's work function by up to about 0.3 eV.", "caution": "Some of these results are doubtful; see the notes after them.", "definitions": "The electron barrier is the sheet's conduction edge less the Fermi level, and the hole barrier the Fermi level less its valence edge. The spacing is between the two facing planes of atoms. The work of separation parts the two without letting either relax.", "free_sheet": {"structure": "1T", "lattice_A": [3.792, 3.792], "ionisation_energy_eV": 6.015, "electron_affinity_eV": 4.972}, "values": {"electron_barrier_eV": 0.252, "hole_barrier_eV": 0.791, "work_function_of_slab_underside_eV": 3.363, "vacuum_level_change_on_adding_sheet_eV": 1.644, "rigid_work_of_separation_J_per_m2": 2.289, "spacing_between_outer_planes_A": 2.221}, "cells": [{"contact_thickness": "4 planes", "contact_strains": [-0.0068, -0.0068], "area_A2": 149.46, "weight": 0.5, "values": {"electron_barrier_eV": 0.252, "hole_barrier_eV": 0.79, "work_function_of_slab_underside_eV": 3.359, "vacuum_level_change_on_adding_sheet_eV": 1.65, "rigid_work_of_separation_J_per_m2": 2.28, "spacing_between_outer_planes_A": 2.22}, "largest_force_eV_per_A": 0.025, "structure_from_learned_potential": {"cell_A": [[0.0, 13.137, 0.0], [-11.377, -6.568, 0.0], [0.0, 0.0, 27.973]], "symbols": ["Zr", "Se", "Se", "Zr", "Se", "Se", "Zr", "Se", "Se", "Zr", "Se", "Se", "Zr", "Se", "Se", "Zr", "Se", "Se", "Zr", "Se", "Se", "Zr", "Se", "Se", "Zr", "Se", "Se", "Zr", "Se", "Se", "Zr", "Se", "Se", "Zr", "Se", "Se", "Y", "Y", "Y", "Y", "Y", "Y", "Y", "Y", "Y", "Y", "Y", "Y", "Y", "Y", "Y", "Y", "Y", "Y", "Y", "Y", "Y", "Y", "Y", "Y", "Y", "Y", "Y", "Y", "Y", "Y", "Y", "Y", "Y", "Y", "Y", "Y", "Y", "Y", "Y", "Y", "Y", "Y", "Y", "Y", "Y", "Y", "Y", "Y", "Y", "Y", "Y", "Y"], "positions_A": [[-17.775, -0.382, 19.212], [-17.791, 1.744, 20.879], [-15.654, 0.632, 17.61], [-13.848, -0.279, 19.37], [-13.89, 1.884, 20.928], [-11.826, 0.852, 17.661], [-15.87, 2.796, 19.384], [-15.921, 5.037, 20.917], [-13.995, 4.04, 17.842], [-17.82, 6.082, 19.366], [-17.811, 8.397, 20.767], [-16.128, 7.183, 17.603], [-11.983, 3.04, 19.387], [-12.177, 5.224, 20.914], [-10.217, 4.316, 17.602], [-14.143, 6.295, 19.374], [-14.091, 8.482, 20.873], [-12.32, 7.524, 17.653], [-15.943, 9.533, 19.211], [-15.859, 11.704, 20.772], [-13.939, 10.683, 17.637], [-8.28, 2.989, 19.208], [-8.327, 5.175, 20.766], [-6.413, 4.043, 17.517], [-10.326, 6.338, 19.357], [-10.298, 8.459, 20.962], [-8.387, 7.351, 17.637], [-12.168, 9.632, 19.392], [-12.024, 11.77, 20.973], [-10.203, 10.612, 17.661], [-8.37, 9.408, 19.395], [-8.288, 11.61, 20.968], [-6.468, 10.328, 17.661], [-10.084, 12.801, 19.398], [-10.104, 15.045, 20.878], [-8.288, 13.811, 17.641], [0.173, -0.214, 15.424], [-0.774, 3.394, 15.565], [-3.212, 1.035, 15.394], [-6.027, -1.266, 15.421], [-8.675, -3.888, 15.558], [-2.016, 7.026, 15.43], [-4.422, 4.637, 15.56], [-6.885, 2.013, 15.569], [-9.788, -0.522, 15.558], [-2.623, 10.61, 15.146], [-5.413, 8.31, 15.397], [-7.933, 5.461, 15.571], [-10.618, 2.766, 15.397], [-2.042, -0.505, 12.626], [-2.917, 3.032, 12.626], [-5.543, 0.505, 12.626], [-8.168, -2.021, 12.626], [-10.794, -4.547, 12.626], [-3.792, 6.568, 12.626], [-6.418, 4.042, 12.626], [-9.043, 1.516, 12.626], [-0.292, 5.558, 12.626], [-4.668, 10.105, 12.626], [-7.293, 7.579, 12.626], [-9.918, 5.053, 12.626], [-1.167, 9.095, 12.626], [0.0, 0.0, 9.75], [-0.875, 3.537, 9.75], [-3.501, 1.01, 9.75], [-6.126, -1.516, 9.75], [-8.752, -4.042, 9.75], [-1.75, 7.074, 9.75], [-4.376, 4.547, 9.75], [-7.001, 2.021, 9.75], [-9.627, -0.505, 9.75], [-2.625, 10.611, 9.75], [-5.251, 8.084, 9.75], [-7.876, 5.558, 9.75], [-10.502, 3.032, 9.75], [-2.042, -0.505, 7.0], [-2.917, 3.032, 7.0], [-5.543, 0.505, 7.0], [-8.168, -2.021, 7.0], [-10.794, -4.547, 7.0], [-3.792, 6.568, 7.0], [-6.418, 4.042, 7.0], [-9.043, 1.516, 7.0], [-0.292, 5.558, 7.0], [-4.668, 10.105, 7.0], [-7.293, 7.579, 7.0], [-9.918, 5.053, 7.0], [-1.167, 9.095, 7.0]]}, "structure_after_dft": {"cell_A": [[0.0, 13.137, 0.0], [-11.377, -6.568, 0.0], [0.0, 0.0, 27.973]], "symbols": ["Zr", "Se", "Se", "Zr", "Se", "Se", "Zr", "Se", "Se", "Zr", "Se", "Se", "Zr", "Se", "Se", "Zr", "Se", "Se", "Zr", "Se", "Se", "Zr", "Se", "Se", "Zr", "Se", "Se", "Zr", "Se", "Se", "Zr", "Se", "Se", "Zr", "Se", "Se", "Y", "Y", "Y", "Y", "Y", "Y", "Y", "Y", "Y", "Y", "Y", "Y", "Y", "Y", "Y", "Y", "Y", "Y", "Y", "Y", "Y", "Y", "Y", "Y", "Y", "Y", "Y", "Y", "Y", "Y", "Y", "Y", "Y", "Y", "Y", "Y", "Y", "Y", "Y", "Y", "Y", "Y", "Y", "Y", "Y", "Y", "Y", "Y", "Y", "Y", "Y", "Y"], "positions_A": [[-17.808, -0.394, 19.197], [-17.805, 1.726, 20.896], [-15.642, 0.678, 17.65], [-13.838, -0.246, 19.419], [-13.914, 1.896, 20.988], [-11.857, 0.833, 17.704], [-15.9, 2.857, 19.436], [-15.901, 5.051, 20.988], [-14.0, 4.046, 17.903], [-17.793, 6.054, 19.42], [-17.79, 8.402, 20.759], [-16.097, 7.155, 17.648], [-12.018, 2.995, 19.433], [-12.178, 5.195, 20.985], [-10.258, 4.308, 17.647], [-14.078, 6.292, 19.43], [-14.104, 8.503, 20.895], [-12.287, 7.511, 17.699], [-15.936, 9.566, 19.195], [-15.874, 11.722, 20.76], [-13.906, 10.692, 17.659], [-8.248, 2.967, 19.195], [-8.333, 5.152, 20.758], [-6.413, 4.045, 17.534], [-10.364, 6.332, 19.415], [-10.287, 8.464, 21.004], [-8.416, 7.374, 17.662], [-12.16, 9.608, 19.444], [-12.029, 11.758, 21.006], [-10.206, 10.614, 17.667], [-8.358, 9.427, 19.447], [-8.304, 11.621, 21.006], [-6.475, 10.366, 17.706], [-10.104, 12.807, 19.447], [-10.087, 15.046, 20.894], [-8.294, 13.781, 17.662], [0.133, -0.202, 15.396], [-0.783, 3.429, 15.507], [-3.239, 1.03, 15.394], [-6.018, -1.3, 15.397], [-8.703, -3.911, 15.506], [-1.989, 7.056, 15.399], [-4.422, 4.679, 15.616], [-6.858, 1.996, 15.622], [-9.76, -0.529, 15.507], [-2.625, 10.609, 15.202], [-5.397, 8.296, 15.394], [-7.97, 5.449, 15.624], [-10.614, 2.796, 15.396], [-2.042, -0.505, 12.617], [-2.917, 3.032, 12.617], [-5.543, 0.505, 12.617], [-8.168, -2.021, 12.617], [-10.794, -4.547, 12.617], [-3.792, 6.568, 12.617], [-6.418, 4.042, 12.617], [-9.043, 1.516, 12.617], [-0.292, 5.558, 12.617], [-4.668, 10.105, 12.617], [-7.293, 7.579, 12.617], [-9.918, 5.053, 12.617], [-1.167, 9.095, 12.617], [0.0, 0.0, 9.747], [-0.875, 3.537, 9.747], [-3.501, 1.01, 9.747], [-6.126, -1.516, 9.747], [-8.752, -4.042, 9.747], [-1.75, 7.074, 9.747], [-4.376, 4.547, 9.747], [-7.001, 2.021, 9.747], [-9.627, -0.505, 9.747], [-2.625, 10.611, 9.747], [-5.251, 8.084, 9.747], [-7.876, 5.558, 9.747], [-10.502, 3.032, 9.747], [-2.042, -0.505, 6.936], [-2.917, 3.032, 6.936], [-5.543, 0.505, 6.936], [-8.168, -2.021, 6.936], [-10.794, -4.547, 6.936], [-3.792, 6.568, 6.936], [-6.418, 4.042, 6.936], [-9.043, 1.516, 6.936], [-0.292, 5.558, 6.936], [-4.668, 10.105, 6.936], [-7.293, 7.579, 6.936], [-9.918, 5.053, 6.936], [-1.167, 9.095, 6.936]]}}, {"contact_thickness": "5 planes", "contact_strains": [-0.0068, -0.0068], "area_A2": 149.46, "weight": 0.5, "values": {"electron_barrier_eV": 0.251, "hole_barrier_eV": 0.792, "work_function_of_slab_underside_eV": 3.368, "vacuum_level_change_on_adding_sheet_eV": 1.639, "rigid_work_of_separation_J_per_m2": 2.298, "spacing_between_outer_planes_A": 2.222}, "largest_force_eV_per_A": 0.03, "structure_from_learned_potential": {"cell_A": [[0.0, 13.137, 0.0], [-11.377, -6.568, 0.0], [0.0, 0.0, 30.847]], "symbols": ["Zr", "Se", "Se", "Zr", "Se", "Se", "Zr", "Se", "Se", "Zr", "Se", "Se", "Zr", "Se", "Se", "Zr", "Se", "Se", "Zr", "Se", "Se", "Zr", "Se", "Se", "Zr", "Se", "Se", "Zr", "Se", "Se", "Zr", "Se", "Se", "Zr", "Se", "Se", "Y", "Y", "Y", "Y", "Y", "Y", "Y", "Y", "Y", "Y", "Y", "Y", "Y", "Y", "Y", "Y", "Y", "Y", "Y", "Y", "Y", "Y", "Y", "Y", "Y", "Y", "Y", "Y", "Y", "Y", "Y", "Y", "Y", "Y", "Y", "Y", "Y", "Y", "Y", "Y", "Y", "Y", "Y", "Y", "Y", "Y", "Y", "Y", "Y", "Y", "Y", "Y", "Y", "Y", "Y", "Y", "Y", "Y", "Y", "Y", "Y", "Y", "Y", "Y", "Y"], "positions_A": [[-17.773, -0.38, 22.083], [-17.789, 1.746, 23.752], [-15.65, 0.637, 20.486], [-13.844, -0.272, 22.246], [-13.888, 1.891, 23.802], [-11.824, 0.857, 20.535], [-15.869, 2.8, 22.258], [-15.919, 5.041, 23.79], [-13.994, 4.044, 20.715], [-17.819, 6.084, 22.239], [-17.81, 8.401, 23.638], [-16.13, 7.187, 20.474], [-11.98, 3.046, 22.259], [-12.177, 5.23, 23.784], [-10.216, 4.321, 20.472], [-14.145, 6.3, 22.245], [-14.091, 8.487, 23.744], [-12.32, 7.529, 20.524], [-15.944, 9.537, 22.08], [-15.857, 11.707, 23.644], [-13.937, 10.692, 20.509], [-8.278, 2.993, 22.078], [-8.325, 5.179, 23.637], [-6.412, 4.047, 20.386], [-10.325, 6.343, 22.228], [-10.299, 8.463, 23.834], [-8.384, 7.355, 20.509], [-12.167, 9.637, 22.263], [-12.022, 11.773, 23.847], [-10.202, 10.615, 20.534], [-8.368, 9.411, 22.269], [-8.287, 11.613, 23.842], [-6.466, 10.331, 20.535], [-10.083, 12.805, 22.273], [-10.102, 15.05, 23.751], [-8.288, 13.813, 20.514], [0.173, -0.214, 18.296], [-0.773, 3.397, 18.436], [-3.211, 1.037, 18.267], [-6.028, -1.266, 18.294], [-8.675, -3.887, 18.43], [-2.015, 7.025, 18.306], [-4.42, 4.635, 18.428], [-6.884, 2.014, 18.443], [-9.787, -0.521, 18.43], [-2.623, 10.61, 18.02], [-5.412, 8.308, 18.271], [-7.934, 5.464, 18.443], [-10.617, 2.766, 18.271], [-2.042, -0.505, 15.5], [-2.917, 3.032, 15.5], [-5.543, 0.505, 15.5], [-8.168, -2.021, 15.5], [-10.794, -4.547, 15.5], [-3.792, 6.568, 15.5], [-6.418, 4.042, 15.5], [-9.043, 1.516, 15.5], [-0.292, 5.558, 15.5], [-4.668, 10.105, 15.5], [-7.293, 7.579, 15.5], [-9.918, 5.053, 15.5], [-1.167, 9.095, 15.5], [0.0, 0.0, 12.625], [-0.875, 3.537, 12.625], [-3.501, 1.01, 12.625], [-6.126, -1.516, 12.625], [-8.752, -4.042, 12.625], [-1.75, 7.074, 12.625], [-4.376, 4.547, 12.625], [-7.001, 2.021, 12.625], [-9.627, -0.505, 12.625], [-2.625, 10.611, 12.625], [-5.251, 8.084, 12.625], [-7.876, 5.558, 12.625], [-10.502, 3.032, 12.625], [-2.042, -0.505, 9.747], [-2.917, 3.032, 9.747], [-5.543, 0.505, 9.747], [-8.168, -2.021, 9.747], [-10.794, -4.547, 9.747], [-3.792, 6.568, 9.747], [-6.418, 4.042, 9.747], [-9.043, 1.516, 9.747], [-0.292, 5.558, 9.747], [-4.668, 10.105, 9.747], [-7.293, 7.579, 9.747], [-9.918, 5.053, 9.747], [-1.167, 9.095, 9.747], [0.0, 0.0, 7.0], [-0.875, 3.537, 7.0], [-3.501, 1.01, 7.0], [-6.126, -1.516, 7.0], [-8.752, -4.042, 7.0], [-1.75, 7.074, 7.0], [-4.376, 4.547, 7.0], [-7.001, 2.021, 7.0], [-9.627, -0.505, 7.0], [-2.625, 10.611, 7.0], [-5.251, 8.084, 7.0], [-7.876, 5.558, 7.0], [-10.502, 3.032, 7.0]]}, "structure_after_dft": {"cell_A": [[0.0, 13.137, 0.0], [-11.377, -6.568, 0.0], [0.0, 0.0, 30.847]], "symbols": ["Zr", "Se", "Se", "Zr", "Se", "Se", "Zr", "Se", "Se", "Zr", "Se", "Se", "Zr", "Se", "Se", "Zr", "Se", "Se", "Zr", "Se", "Se", "Zr", "Se", "Se", "Zr", "Se", "Se", "Zr", "Se", "Se", "Zr", "Se", "Se", "Zr", "Se", "Se", "Y", "Y", "Y", "Y", "Y", "Y", "Y", "Y", "Y", "Y", "Y", "Y", "Y", "Y", "Y", "Y", "Y", "Y", "Y", "Y", "Y", "Y", "Y", "Y", "Y", "Y", "Y", "Y", "Y", "Y", "Y", "Y", "Y", "Y", "Y", "Y", "Y", "Y", "Y", "Y", "Y", "Y", "Y", "Y", "Y", "Y", "Y", "Y", "Y", "Y", "Y", "Y", "Y", "Y", "Y", "Y", "Y", "Y", "Y", "Y", "Y", "Y", "Y", "Y", "Y"], "positions_A": [[-17.81, -0.392, 22.056], [-17.805, 1.73, 23.755], [-15.641, 0.686, 20.514], [-13.836, -0.244, 22.28], [-13.911, 1.901, 23.849], [-11.856, 0.839, 20.565], [-15.898, 2.862, 22.3], [-15.901, 5.056, 23.849], [-13.999, 4.053, 20.764], [-17.795, 6.06, 22.28], [-17.787, 8.408, 23.619], [-16.095, 7.159, 20.51], [-12.015, 3.002, 22.294], [-12.177, 5.202, 23.844], [-10.258, 4.311, 20.507], [-14.081, 6.298, 22.292], [-14.102, 8.51, 23.754], [-12.289, 7.516, 20.558], [-15.934, 9.574, 22.053], [-15.874, 11.728, 23.621], [-13.904, 10.702, 20.518], [-8.244, 2.968, 22.052], [-8.333, 5.155, 23.617], [-6.411, 4.05, 20.391], [-10.361, 6.338, 22.273], [-10.289, 8.468, 23.864], [-8.416, 7.378, 20.521], [-12.158, 9.617, 22.302], [-12.026, 11.764, 23.867], [-10.205, 10.618, 20.523], [-8.362, 9.43, 22.306], [-8.302, 11.623, 23.867], [-6.473, 10.369, 20.568], [-10.098, 12.808, 22.306], [-10.085, 15.05, 23.752], [-8.292, 13.782, 20.521], [0.131, -0.196, 18.256], [-0.786, 3.431, 18.366], [-3.249, 1.031, 18.249], [-6.023, -1.305, 18.256], [-8.703, -3.913, 18.363], [-1.983, 7.051, 18.261], [-4.42, 4.674, 18.471], [-6.86, 1.999, 18.481], [-9.756, -0.526, 18.364], [-2.626, 10.607, 18.061], [-5.394, 8.286, 18.25], [-7.968, 5.454, 18.483], [-10.608, 2.804, 18.253], [-2.042, -0.505, 15.485], [-2.917, 3.032, 15.485], [-5.543, 0.505, 15.485], [-8.168, -2.021, 15.485], [-10.794, -4.547, 15.485], [-3.792, 6.568, 15.485], [-6.418, 4.042, 15.485], [-9.043, 1.516, 15.485], [-0.292, 5.558, 15.485], [-4.668, 10.105, 15.485], [-7.293, 7.579, 15.485], [-9.918, 5.053, 15.485], [-1.167, 9.095, 15.485], [0.0, 0.0, 12.632], [-0.875, 3.537, 12.632], [-3.501, 1.01, 12.632], [-6.126, -1.516, 12.632], [-8.752, -4.042, 12.632], [-1.75, 7.074, 12.632], [-4.376, 4.547, 12.632], [-7.001, 2.021, 12.632], [-9.627, -0.505, 12.632], [-2.625, 10.611, 12.632], [-5.251, 8.084, 12.632], [-7.876, 5.558, 12.632], [-10.502, 3.032, 12.632], [-2.042, -0.505, 9.764], [-2.917, 3.032, 9.764], [-5.543, 0.505, 9.764], [-8.168, -2.021, 9.764], [-10.794, -4.547, 9.764], [-3.792, 6.568, 9.764], [-6.418, 4.042, 9.764], [-9.043, 1.516, 9.764], [-0.292, 5.558, 9.764], [-4.668, 10.105, 9.764], [-7.293, 7.579, 9.764], [-9.918, 5.053, 9.764], [-1.167, 9.095, 9.764], [0.0, 0.0, 6.963], [-0.875, 3.537, 6.963], [-3.501, 1.01, 6.963], [-6.126, -1.516, 6.963], [-8.752, -4.042, 6.963], [-1.75, 7.074, 6.963], [-4.376, 4.547, 6.963], [-7.001, 2.021, 6.963], [-9.627, -0.505, 6.963], [-2.625, 10.611, 6.963], [-5.251, 8.084, 6.963], [-7.876, 5.558, 6.963], [-10.502, 3.032, 6.963]]}}], "notes_on_the_results": {"notes": ["in the slab's own method the sheet's conduction edge lies at +0.08 eV from the Fermi level, so with 0.1 eV of smearing electrons enter that band and hold the Fermi level there; the electron barrier uses HSE06's edge with its spin–orbit shift, which lies at +0.18 eV from that one", "the sheet is bound by over 2 J/m², so mixed states probably fill its gap, and the barriers only say where the free sheet's edges would lie"]}, "run_times": ["starting structure from the learned potential PET-MAD, 2 runs (88 to 101 atoms): 43 to 62 s each on 16 vCPUs (AMD EPYC, Intel Xeon).", "r²SCAN+rVV10 relaxation in our DFT code (88 atoms): 842 s on 16 vCPUs (AMD EPYC).", "r²SCAN+rVV10 single point in our DFT code, 2 runs (88 to 101 atoms): 113 to 530 s each on 60 vCPUs (AMD EPYC, Intel Xeon).", "r²SCAN+rVV10 single points on the whole and its two parts in our DFT code (88 atoms): 546 s on 16 vCPUs (Intel Xeon).", "r²SCAN+rVV10 relaxation in our DFT code (101 atoms): 302 s on 60 vCPUs (AMD EPYC).", "r²SCAN+rVV10 single points on the whole and its two parts in our DFT code (101 atoms): 330 s on 60 vCPUs (Intel Xeon)."]}